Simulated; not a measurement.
{"formula": "Ca2B2O5", "space_group": "P2_12_12_1", "property": "band gap under pressure", "method": {"name": "r²SCAN, from cells of slightly less and more volume with the shape and atoms relaxed, at 0 K", "program": "dft", "known_error": "In our tests of r²SCAN on nine mostly stiff crystals without moments, the gap's dE/d ln V was on average 1.0 eV from the measured one and its dE/dP 7 meV per GPa, though a soft crystal's error per GPa can be many times that."}, "notes": ["The remaining notes are on the crystal's structure and ground state.", "The gap in r²SCAN is typically 20 to 30% too narrow, by our tests."], "structure": {"cell": {"a": 3.545, "b": 6.342, "c": 19.217}, "sites": [["Ca", "4a", 0.2045, 0.1988, 0.2893], ["Ca", "4a", 0.2027, 0.058, 0.5619], ["B", "4a", 0.1439, 0.4984, 0.5825], ["B", "4a", 0.1845, 0.2841, 0.8437], ["O", "4a", 0.0019, 0.2019, 0.9039], ["O", "4a", 0.1879, 0.5154, 0.3523], ["O", "4a", 0.2007, 0.4422, 0.5153], ["O", "4a", 0.2072, 0.3596, 0.635], ["O", "4a", 0.2094, 0.1745, 0.7832]], "relaxed_in": "r²SCAN", "starting_structure": "a measured one from the Crystallography Open Database"}, "values": {"gap_slope_with_pressure_meV_per_GPa": 52.2, "gap_slope_with_log_volume_eV": -4.71, "least_direct_gap_slope_with_log_volume_eV": -4.55, "hydrostatic_bulk_modulus_GPa": 90.3}, "ground_state": {"method": "r²SCAN", "program": "dft", "energy_above_hull_meV_per_atom": 0, "band_gap_eV": 5.4, "magnetic_order": "none"}, "notes_on_the_results": {"notes": ["With 2% less and more volume (steps of 0.02 in ln V), and the shape and atoms relaxed, the pressure changes by +1.88 and −1.73 GPa, which is a bulk modulus of 90.3 GPa. Each 1% of volume changes a by 0.51%, b by 0.23% and c by 0.26%.", "The r²SCAN gap changes by +94 meV when squeezed and by −94 meV when stretched, so dE/d ln V is −4.71 eV and dE/dP is 52.2 meV per GPa.", "The least direct gap changes by +90 meV when squeezed and by −92 meV when stretched, so its dE/d ln V is −4.55 eV and its dE/dP is 50.4 meV per GPa."]}, "run_times": {"this_property": ["r²SCAN relaxation in a fixed cell, 6 runs (36 atoms, 90 k-points): from 32 s (4 steps) to 63 s (5 steps) on 16 vCPUs (AMD EPYC), summing to 4.7 min.", "r²SCAN single point with band energies, 3 runs (36 atoms, 24 k-points, bands at 33 k-points): 23 to 24 s each on 16 vCPUs (AMD EPYC), summing to 70 s.", "Together these used 93 vCPU-minutes."]}}